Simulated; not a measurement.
{"material": "amorphous SiO₂/largely crystalline HfO₂ with an oxide layer of 75% Pr and 25% P", "family": "dipole layers between amorphous silica and largely crystalline hafnia", "design": {"dopant": "Pr", "codopant": "P", "share": 25}, "added_cations_1e14_per_cm2": {"P": 1.81, "Pr": 5.44}, "method": "Learned potentials made this structure. NEP89 quenched the two films, and PET-MAD relaxed them, and then, with every mass set to 25 u, melted the middle of the stack at 5000 K, held it at 3200 K for 4.5 ps, cooled it to 1400 K in 9 ps and then to 100 K, and relaxed it. r²SCAN in our DFT code at 500 eV (PAW, Γ point, dipole correction) then relaxed it for up to 12 steps, towards 0.12 eV/Å. Atoms tagged 0 stayed where the potentials put them, and those tagged 2 moved as one body. The undoped stacks' and crystalline oxides' values were calculated beforehand in our DFT code, with the same PAW files. A threshold shift is the vacuum step of a blank, which is the same stack with a layer of HfO₂, less this stack's. The learned potential is poor for open 4f shells, so it melted La in place of Pr, and only the DFT relaxation tells the two apart. There Pr is trivalent, with its 4f electrons held in the core, so their levels are left out of the gap. In trials with P alone, no chain of bonds joined the silica to the hafnia in 3 of 16 cells. The shift of such a cell is that of two separate faces with the oxide between them, and not of a bonded gate stack.", "check_against_measurements": "This method missed its check: for six elements, differences between mean shifts were 0.32 V off, where 0.25 was allowed and predicting no change gives 0.44. That supports a large change's direction, and not its size. The other quantities are unchecked. No measured shift was compared for P. No measured shift was compared for Pr.", "limits": "There is no silicon channel, gate metal or fixed charge, and the layer was put at the interface by hand. The potentials have no explicit long-range electrostatics. PET-MAD's energies favour large dipoles more than r²SCAN's do, so it probably exaggerates differences between layers. The slab's free faces can set its gap. The melt's height is fixed by an assumed volume for each oxide, which the added thickness mostly repeats.", "note": "This is one small glass. Its step scatters from glass to glass by 0.6 to 1.2 V, depending on the layer, so only the mean of many is a prediction. A state's shares are as our DFT code divides it among the atoms, and another division would give other shares.", "caution": "Some of these results are doubtful; see the notes after them.", "zero_of_the_shifts": "The blank only adds HfO₂ to HfO₂, which should shift nothing, yet its vacuum step lies 0.26 ± 0.05 V from that of the stack with no layer, for an unknown cause. So the zero of these shifts is unsure by about that much, and those from the blank were mostly more negative than the measured ones.", "threshold_shift_of_all_cells_V": {"mean": -0.484, "standard_error": 0.085, "cells": 127, "mean_from_the_stack_with_no_layer": -0.223}, "r2SCAN": {"vacuum_step_hafnia_less_silica_eV": -0.523, "slab_gap_eV": 4.362, "highest_filled_state_shares": {"O": 0.94, "Si": 0.0, "Hf": 0.05, "P": 0.0, "Pr": 0.0}, "lowest_empty_state_shares": {"O": 0.48, "Si": 0.04, "Hf": 0.4, "P": 0.01, "Pr": 0.07}, "threshold_shift_V": -1.095, "largest_force_left_eV_per_angstrom": 0.417, "dopants": {"P": {"effective_coordination_number": 3.95, "oxygen_bond_angstrom": 1.542, "share_of_its_oxygens_on_Si": 0.0, "share_of_its_oxygens_on_Hf": 0.5}, "Pr": {"effective_coordination_number": 5.9, "oxygen_bond_angstrom": 2.448, "share_of_its_oxygens_on_Si": 0.4, "share_of_its_oxygens_on_Hf": 0.44}}, "Si_O_Si_bridges": 43, "oxygens_on_one_Si": 9, "O_O_bonds": 0}, "structure_from_the_learned_potentials": {"cell_angstrom": [10.5, 10.5, 30.0], "elements": "O O O O O O Si Si O Si Si O Si Si O O O Si O O O O O Si O Si O O O O O O Si O O Si Si Si O Si O O O O Si O O O Si O O Si Si Si O Si O O O Si O Si O O O Si O O O Si O O O Hf O Hf O O Hf O O O O O Hf Hf O O O O O O Hf O Hf O O O O Hf O O O O O O Hf Hf Hf Hf O O Hf O O O Hf Hf O O O Hf O O O Hf Hf Hf O Hf O O O Hf Hf O O Hf O O O O O Hf O O P O Pr O Pr O O Pr O Pr O O O Pr O P O Pr O O", "tags": "0100101101011100000011111000011001011101100101010000111000100011111111112112211222121222121121121111222111121211222221222121222221211211121121111111111111111111111111", "positions_angstrom": [[6.141, 8.973, 7.582], [8.046, 3.542, 10.978], [9.391, 1.949, 9.341], [10.166, 5.298, 6.535], [1.05, 7.649, 10.094], [6.963, 2.756, 8.694], [8.358, 3.201, 9.439], [9.697, 7.089, 13.69], [1.742, 6.793, 5.763], [3.976, 10.433, 10.615], [8.683, 5.002, 7.142], [8.69, 0.46, 11.446], [6.746, 3.406, 11.943], [1.581, 0.949, 12.157], [5.403, 3.307, 6.736], [3.148, 7.397, 7.94], [1.824, 9.548, 8.264], [3.17, 6.574, 6.536], [3.683, 3.306, 8.714], [4.172, 9.455, 9.331], [4.84, 9.82, 11.818], [6.576, 1.816, 12.207], [9.171, 6.879, 10.509], [3.984, 2.988, 10.283], [6.886, 4.219, 13.277], [0.199, 6.823, 6.286], [8.494, 9.266, 6.858], [4.538, 7.1, 5.807], [6.724, 8.22, 5.286], [4.438, 1.465, 10.347], [2.848, 3.601, 11.223], [7.877, 6.436, 6.92], [0.592, 8.653, 8.852], [0.779, 2.159, 11.358], [10.077, 9.801, 9.335], [9.013, 0.42, 9.854], [0.202, 6.54, 10.937], [6.053, 8.988, 12.506], [7.638, 0.006, 9.096], [7.808, 7.041, 11.362], [5.355, 7.87, 13.403], [3.407, 5.007, 6.787], [8.854, 4.558, 8.715], [0.652, 4.978, 10.781], [5.357, 8.448, 6.224], [0.976, 4.023, 13.217], [4.016, 9.436, 6.566], [1.945, 6.772, 16.499], [8.147, 7.855, 6.076], [7.968, 3.675, 6.456], [6.979, 1.038, 6.748], [7.304, 10.127, 7.569], [0.788, 9.644, 14.171], [5.337, 5.565, 10.254], [7.048, 9.994, 13.348], [4.506, 4.257, 7.703], [0.11, 7.644, 7.688], [5.345, 5.358, 8.616], [6.996, 8.428, 11.283], [3.329, 9.028, 8.015], [9.567, 7.525, 5.308], [6.842, 2.643, 7.084], [5.364, 3.872, 10.861], [8.533, 1.465, 14.064], [2.437, 0.053, 11.074], [7.791, 0.855, 12.766], [4.15, 6.304, 10.968], [9.654, 6.073, 14.919], [6.809, 5.932, 10.762], [1.252, 3.704, 11.684], [8.286, 6.906, 12.909], [0.547, 10.324, 12.727], [10.399, 3.529, 24.712], [6.217, 6.655, 17.101], [10.415, 7.76, 20.902], [10.397, 10.219, 23.187], [5.148, 9.101, 22.899], [3.371, 5.204, 20.951], [5.132, 6.599, 20.54], [5.147, 6.379, 22.7], [5.148, 3.849, 22.89], [6.895, 3.53, 24.709], [3.594, 2.558, 20.391], [8.647, 9.104, 22.894], [5.086, 1.258, 20.642], [6.897, 4.968, 23.18], [10.4, 6.335, 24.652], [10.395, 1.086, 24.664], [6.778, 2.485, 20.559], [1.646, 9.099, 22.895], [10.326, 5.169, 21.085], [3.4, 0.125, 21.066], [1.646, 7.627, 24.284], [3.529, 7.71, 20.542], [3.224, 4.148, 19.16], [8.648, 3.854, 22.898], [8.564, 10.492, 19.065], [6.888, 7.748, 20.966], [7.111, 4.871, 17.087], [7.007, 9.132, 19.515], [5.155, 1.128, 22.703], [8.647, 6.382, 22.697], [3.394, 8.775, 24.714], [6.876, 10.462, 21.074], [1.515, 5.334, 19.101], [10.227, 9.004, 17.218], [7.022, 4.007, 19.117], [1.647, 2.38, 24.288], [8.71, 6.575, 20.641], [5.147, 7.628, 24.286], [10.414, 2.45, 20.858], [4.014, 0.818, 16.976], [10.4, 4.966, 23.18], [3.398, 6.333, 24.656], [1.652, 6.376, 22.698], [10.396, 8.777, 24.711], [3.397, 10.214, 23.186], [10.346, 9.236, 19.407], [6.897, 6.336, 24.655], [6.898, 8.778, 24.712], [8.648, 1.134, 22.703], [1.719, 1.302, 20.484], [1.649, 3.847, 22.894], [0.66, 0.187, 15.412], [3.399, 3.527, 24.711], [3.398, 4.965, 23.181], [8.646, 7.632, 24.282], [5.149, 2.382, 24.285], [3.4, 1.085, 24.655], [8.618, 1.404, 20.553], [1.643, 1.127, 22.706], [7.02, 5.171, 20.858], [7.541, 7.899, 16.432], [6.898, 10.22, 23.188], [10.43, 3.902, 19.485], [10.371, 10.493, 21.044], [1.348, 7.953, 18.855], [8.648, 2.381, 24.289], [5.137, 5.147, 18.999], [8.716, 2.812, 18.977], [6.902, 1.087, 24.663], [1.608, 2.823, 18.97], [1.365, 0.111, 18.918], [1.75, 6.804, 20.54], [8.637, 7.952, 19.088], [6.59, 0.852, 16.692], [3.092, 5.828, 16.137], [5.522, 0.134, 18.864], [8.438, 3.837, 15.09], [2.115, 8.749, 14.36], [3.293, 7.104, 13.024], [2.406, 1.553, 13.381], [0.394, 6.908, 12.546], [2.165, 9.437, 17.045], [5.442, 2.525, 18.245], [10.071, 6.691, 17.171], [9.922, 8.622, 14.285], [8.908, 5.343, 18.963], [3.145, 4.552, 17.013], [8.566, 10.084, 15.944], [2.985, 5.343, 14.683], [5.379, 1.11, 17.578], [5.733, 7.712, 18.716], [1.719, 2.931, 15.106], [4.405, 6.67, 16.234], [10.328, 3.609, 16.151]]}, "structure_after_r2SCAN": {"cell_angstrom": [10.5, 10.5, 30.0], "elements": "O O O O O O Si Si O Si Si O Si Si O O O Si O O O O O Si O Si O O O O O O Si O O Si Si Si O Si O O O O Si O O O Si O O Si Si Si O Si O O O Si O Si O O O Si O O O Si O O O Hf O Hf O O Hf O O O O O Hf Hf O O O O O O Hf O Hf O O O O Hf O O O O O O Hf Hf Hf Hf O O Hf O O O Hf Hf O O O Hf O O O Hf Hf Hf O Hf O O O Hf Hf O O Hf O O O O O Hf O O P O Pr O Pr O O Pr O Pr O O O Pr O P O Pr O O", "tags": "0100101101011100000011111000011001011101100101010000111000100011111111112112211222121222121121121111222111121211222221222121222221211211121121111111111111111111111111", "positions_angstrom": [[6.141, 8.973, 7.582], [8.03, 3.527, 10.973], [9.391, 1.949, 9.341], [10.166, 5.298, 6.535], [1.069, 7.594, 10.034], [6.963, 2.756, 8.694], [8.357, 3.196, 9.436], [9.712, 7.114, 13.522], [1.742, 6.793, 5.763], [3.985, 10.43, 10.602], [8.683, 5.002, 7.142], [8.688, 0.464, 11.408], [6.71, 3.388, 11.92], [1.602, 0.879, 11.972], [5.403, 3.307, 6.736], [3.148, 7.397, 7.94], [1.824, 9.548, 8.264], [3.17, 6.574, 6.536], [3.683, 3.306, 8.714], [4.172, 9.455, 9.331], [4.882, 9.862, 11.791], [6.565, 1.801, 12.199], [9.186, 6.85, 10.402], [3.908, 3.02, 10.313], [6.87, 4.224, 13.23], [0.199, 6.823, 6.286], [8.494, 9.266, 6.858], [4.538, 7.1, 5.807], [6.724, 8.22, 5.286], [4.352, 1.493, 10.377], [2.797, 3.653, 11.28], [7.877, 6.436, 6.92], [0.592, 8.653, 8.852], [0.855, 2.086, 11.144], [10.077, 9.801, 9.335], [9.017, 0.422, 9.839], [0.207, 6.481, 10.855], [6.088, 8.982, 12.424], [7.638, 0.006, 9.096], [7.815, 7.055, 11.241], [5.418, 7.85, 13.309], [3.407, 5.007, 6.787], [8.854, 4.558, 8.715], [0.595, 4.897, 10.813], [5.357, 8.448, 6.224], [0.614, 3.641, 13.24], [4.016, 9.436, 6.566], [2.269, 6.335, 15.835], [8.147, 7.855, 6.076], [7.968, 3.675, 6.456], [6.979, 1.038, 6.748], [7.304, 10.127, 7.569], [0.773, 9.629, 13.967], [5.336, 5.558, 10.238], [7.102, 9.953, 13.269], [4.506, 4.257, 7.703], [0.11, 7.644, 7.688], [5.345, 5.358, 8.616], [6.996, 8.435, 11.158], [3.329, 9.028, 8.015], [9.567, 7.525, 5.308], [6.842, 2.643, 7.084], [5.333, 3.875, 10.86], [8.619, 1.431, 13.958], [2.422, -0.09, 10.95], [7.793, 0.834, 12.718], [4.14, 6.318, 10.893], [9.705, 6.032, 14.68], [6.812, 5.915, 10.72], [1.174, 3.603, 11.717], [8.291, 6.899, 12.78], [0.52, 10.322, 12.542], [10.574, 2.995, 24.003], [6.381, 6.337, 16.428], [10.62, 7.226, 20.225], [10.573, 9.685, 22.477], [5.323, 8.567, 22.19], [3.557, 4.667, 20.267], [5.294, 6.096, 19.875], [5.322, 5.845, 21.991], [5.324, 3.315, 22.181], [7.071, 2.996, 24.0], [3.706, 2.064, 19.852], [8.823, 8.57, 22.185], [5.254, 0.754, 19.942], [7.073, 4.434, 22.471], [10.575, 5.801, 23.943], [10.571, 0.552, 23.954], [6.944, 1.99, 19.837], [1.822, 8.565, 22.186], [10.547, 4.628, 20.341], [3.59, -0.395, 20.353], [1.822, 7.093, 23.574], [3.69, 7.181, 19.991], [3.484, 3.585, 18.502], [8.824, 3.32, 22.188], [8.73, 10.008, 18.256], [7.056, 7.233, 20.203], [7.342, 4.593, 16.433], [7.163, 8.578, 18.706], [5.331, 0.594, 21.993], [8.823, 5.848, 21.988], [3.57, 8.241, 24.005], [7.05, 9.931, 20.296], [1.747, 4.825, 18.381], [10.541, 8.534, 16.642], [7.231, 3.584, 18.472], [1.823, 1.846, 23.579], [8.912, 6.06, 19.974], [5.322, 7.094, 23.577], [10.6, 1.915, 19.996], [4.006, 0.386, 16.286], [10.575, 4.432, 22.471], [3.574, 5.798, 23.946], [1.827, 5.842, 21.988], [10.571, 8.242, 24.002], [3.573, 9.679, 22.476], [10.554, 8.731, 18.764], [7.072, 5.802, 23.946], [7.073, 8.243, 24.003], [8.824, 0.6, 21.994], [1.928, 0.846, 19.815], [1.825, 3.313, 22.184], [0.716, 0.213, 15.18], [3.574, 2.993, 24.002], [3.574, 4.431, 22.472], [8.822, 7.098, 23.573], [5.324, 1.848, 23.576], [3.576, 0.551, 23.946], [8.776, 0.888, 19.815], [1.819, 0.593, 21.996], [7.187, 4.659, 20.212], [7.405, 7.998, 16.222], [7.073, 9.685, 22.478], [10.618, 3.348, 18.57], [10.448, 9.979, 20.365], [1.632, 7.463, 18.261], [8.823, 1.847, 23.58], [5.333, 4.636, 18.331], [8.826, 2.274, 18.214], [7.077, 0.553, 23.954], [1.888, 2.284, 18.142], [1.546, -0.37, 18.313], [1.943, 6.229, 19.901], [8.862, 7.441, 18.431], [6.578, 0.678, 16.051], [3.327, 5.301, 15.446], [5.591, -0.354, 18.115], [8.817, 3.761, 14.608], [2.09, 8.715, 14.13], [3.354, 7.047, 12.93], [2.509, 1.46, 13.142], [0.434, 6.881, 12.439], [2.411, 8.944, 16.54], [5.278, 2.065, 17.716], [10.555, 6.13, 16.831], [9.89, 8.657, 14.028], [9.038, 4.818, 18.346], [3.367, 4.024, 16.307], [8.699, 9.965, 15.826], [3.116, 4.882, 13.997], [5.353, 0.707, 16.926], [5.728, 7.204, 18.071], [1.801, 2.408, 15.112], [4.645, 6.124, 15.472], [10.561, 3.614, 16.298]]}, "notes_on_the_results": {"known_limit": "Where our DFT code holds a lanthanide's 4f shell in the core, it uses pslibrary's PAW files with an added f projector. That projector was set by agreement with VASP, so a repeat in VASP isn't wholly independent. "}, "run_times": ["melt and quench of 2 cells with the learned potential PET-MAD, 64 runs (166 atoms): 2,110 to 5,185 s each on 4 vCPUs (AMD EPYC, Intel Xeon).", "r²SCAN relaxation in our DFT code, 127 runs (166 atoms): 153 to 1,042 s each on 16 vCPUs (AMD EPYC, Intel Xeon).", "HSE06 single point in our DFT code, 4 runs (166 atoms): 473 to 722 s each on 16 vCPUs (AMD EPYC)."]}